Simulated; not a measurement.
{"formula": "TmAgP2Se6", "space_group": "P-31c", "property": "one free layer's structure and bands, and the energy to peel it off the crystal", "method": {"name": "r²SCAN+rVV10, with HSE06 for the gap that is marked so", "program": "our DFT code", "known_error": "In our tests its exfoliation energies lay within the wide scatter of measurements for three crystals and 35% under the one measurement for a fourth, the gaps of 11 monolayers were on average a fifth narrower than tunnelling spectra give on a substrate (which itself narrows them), and the ionisation energies of three dichalcogenides were within 0.15 eV of the usual values on a substrate, so that with the narrow gaps their affinities came out 0.4 to 0.6 eV too large, while wide-gap BN's ionisation energy was 1.5 eV too small. Those tests were all without HSE06."}, "notes": ["The band edges leave out the 4f levels of Tm, which may really lie in the gap and set the ionisation energy or the affinity.", "The layer's values leave out spin–orbit coupling.", "The shortest contact between the crystal's layers is Se–Se.", "The layer was relaxed with about 14 Å of vacuum between its images, keeping its symmetry, and wasn't tested for distortions or unstable vibrations. Its cell is converged to about 0.3% by its stress, with any steps made between relaxations in fixed cells.", "The space group and the ground state are the bulk crystal's, as are the sizes of the errors in the later notes, though their warnings about the method hold for the layer too.", "The remaining notes are on the crystal's structure and ground state.", "Tm is calculated as trivalent, with its 4f electrons held in the core, so their moment and levels are left out. Its PAW file is pslibrary's, regenerated with an added f projector that was set by agreement with VASP.", "Tm's empty 4f level may really lie below the conduction band, and narrow the gap.", "r²SCAN+rVV10 puts Cu's and Ag's filled d levels too high, so such a compound's gap is typically 0.6 to 1.1 eV too narrow, and can close."], "caution": "Some of these results are doubtful; see the notes after them.", "values": {"exfoliation_energy_meV_per_Å2": 16.6, "exfoliation_energy_meV_per_atom": 62, "layer_band_gap_eV": 2.07, "layer_gap_is_direct": null, "layer_least_direct_gap_eV": 2.1, "layer_least_direct_gap_at": "K", "layer_band_gap_hse06_eV": 2.67, "layer_ionisation_energy_eV": 6.0, "layer_electron_affinity_eV": 3.93, "layer_magnetic_order_without_4f_moments": "none", "layer_thickness_between_outermost_nuclei_Å": 3.56, "layer_strain_when_freed_percent": 0.0, "layer_spacing_in_the_crystal_Å": 6.74, "shortest_contact_between_layers_Å": 3.85}, "structure": {"free_layer": {"layer_group_in_its_standard_setting": "p312", "cell": {"a": 6.555, "b": 6.555, "gamma": 120.0}, "columns": ["element", "x", "y", "height_Å"], "atoms": [["Ag", 0.6667, 0.3333, 0.0], ["Tm", 0.0, 0.0, 0.0], ["P", 0.3333, 0.6667, -1.127], ["P", 0.3333, 0.6667, 1.127], ["Se", 0.0203, 0.6774, -1.782], ["Se", 0.3225, 0.3428, -1.782], ["Se", 0.6572, 0.9797, -1.782], ["Se", 0.0203, 0.3428, 1.782], ["Se", 0.3225, 0.9797, 1.782], ["Se", 0.6572, 0.6774, 1.782]], "relaxed_in": "r²SCAN+rVV10"}, "bulk_crystal": {"cell": {"a": 6.555, "c": 13.473}, "sites": [["Ag", "2c", "1/3", "2/3", 0.25], ["Tm", "2a", 0, 0, 0.25], ["P", "4f", "1/3", "2/3", 0.6663], ["Se", "12i", 0.02, 0.3423, 0.6177]], "relaxed_in": "r²SCAN+rVV10", "starting_structure": "a calculated one from the Materials Project"}}, "ground_state": {"method": "r²SCAN+rVV10", "program": "our DFT code", "energy_above_hull_meV_per_atom": 0, "magnetic_order_without_4f_moments": "none"}, "notes_on_the_results": {"notes": ["The layer's gap comes out indirect, with its valence top at a point 0.7 of the way from Γ to K and its conduction bottom at K, but by under 0.1 eV, too little for the method to settle.", "In HSE06, by our DFT code, at the same positions and without spin–orbit coupling, the layer's gap is 2.67 eV, direct or nearly so. The crystal's gap in HSE06 is 2.49 eV."]}, "run_times": {"this_property": ["Our DFT code, r²SCAN+rVV10 single point, 8 runs: from 13 s (10 atoms, 16 k-points, cell with vacuum) to 48 s (20 atoms, 32 k-points) on 4 vCPUs (AMD EPYC), summing to 4.3 min.", "Our DFT code, r²SCAN+rVV10 single point, 3 runs (20 atoms, 32 k-points): 11 to 15 s each on 16 vCPUs (AMD EPYC), summing to 39 s.", "Our DFT code, r²SCAN+rVV10 relaxation in a fixed cell, 2 runs (10 atoms, 16 k-points, cell with vacuum): 24 s (4 steps) and 28 s (5 steps) on 4 vCPUs (AMD EPYC).", "Our DFT code, r²SCAN+rVV10 single point with band energies (10 atoms, 16 k-points, bands at 18 k-points, cell with vacuum): 26 s on 4 vCPUs (AMD EPYC).", "Our DFT code, r²SCAN+rVV10 single point with band energies (10 atoms, 16 k-points, bands at 36 k-points, cell with vacuum): 16 s on 16 vCPUs (AMD EPYC).", "Our DFT code, HSE06 single point with band energies (10 atoms, 32 k-points, bands at 2 k-points, cell with vacuum): 2.5 min on 32 vCPUs (AMD EPYC).", "Our DFT code, HSE06 single point with band energies (20 atoms, 32 k-points, bands at 3 k-points): 4.0 min on 16 vCPUs (AMD EPYC).", "Together these used 3.0 vCPU-hours."]}}